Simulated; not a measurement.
{"formula": "MnIr5Al4", "space_group": "P4/mmm", "property": "magnetic ground state among collinear orders", "method": {"name": "r²SCAN", "program": "dft", "known_error": "On metals of V to Ni other than oxides and halides in our tests, it told rightly whether a magnet has a net moment or is an antiferromagnet in 82 of 96, made strong magnets' net moments 14% too large on average, and gave moments to 13 of 22 that have no magnetic order. Its competing phases and elements may have used any of our builds. Put on one zero, their energies agreed within 0.13 meV per atom in nine of ten, but about one magnetic run in fifty ended in another state."}, "notes": ["The moments are spins alone, and a site's is that within a sphere whose radius is about 0.4 of its atom's shortest bond.", "A label such as Ir2 counts that element's sites, in the structure's order.", "The values with spin–orbit coupling rest on a further run, with no atom moved and the spins started along c. All the others leave it out.", "Plain r²SCAN's moments in the antiferromagnetic metals that we tested were about right where the measured ones are large, but 1 to 2 μB too high where those are about 2 μB or less. Plain r²SCAN also gives moments, small or large, to many metals that have no magnetic order."], "caution": "Some of these results are doubtful; see the notes after them.", "values": {"magnetic_order": "antiferromagnetic", "kind_of_order_is_decided_in_this_method": true, "net_moment_μB_per_formula_unit": 0.0, "site_moments_μB": {"Mn": [3.92, -3.92], "Ir2": [0.27, -0.27]}, "with_spin_orbit": {"sizes_of_spin_moments_μB": {"Mn": 3.92, "Ir": {"from": 0.0, "to": 0.26}}}, "without_it_on_the_same_k_points": {"sizes_of_spin_moments_μB": {"Mn": 3.93, "Ir": {"from": 0.0, "to": 0.27}}}, "list_of_orders": [{"order": "the ground state's order (spins opposed in none of the Mn–Mn pairs at 3.00 Å, none at 4.24 Å and all at 15.07 Å)", "energy_meV_per_magnetic_atom": -13.2}, {"order": "parallel spins", "energy_meV_per_magnetic_atom": 0}, {"order": "spins opposed in half of the Mn–Mn pairs at 3.00 Å, half at 4.24 Å and none at 15.07 Å", "energy_meV_per_magnetic_atom": 1.2}, {"order": "spins opposed in half of the Mn–Mn pairs at 3.00 Å, all at 4.24 Å and all at 15.07 Å", "energy_meV_per_magnetic_atom": 14.0}, {"order": "spins opposed in all of the Mn–Mn pairs at 3.00 Å, none at 4.24 Å and none at 15.07 Å", "energy_meV_per_magnetic_atom": 29}]}, "structure": {"cell": {"a": 3.001, "c": 15.058}, "sites": [["Mn", "1a", 0, 0, 0], ["Ir", "1d", 0.5, 0.5, 0.5], ["Ir", "2h", 0.5, 0.5, 0.106], ["Ir", "2h", 0.5, 0.5, 0.3028], ["Al", "2g", 0, 0, 0.1995], ["Al", "2g", 0, 0, 0.4]], "relaxed_in": "r²SCAN", "starting_structure": "a calculated one from the Alexandria database"}, "ground_state": {"method": "r²SCAN", "program": "dft", "energy_above_hull_meV_per_atom": 9}, "notes_on_the_results": {"notes": ["By their coarse meshes of k-points, the list's energies can be several meV off.", "Spins are parallel out to 15.00 Å, and opposed in all of the Mn–Mn pairs at 15.06 Å and in none at 15.30 Å. The spins form alternating (001) layers, 15.1 Å apart.", "This is the lowest state found from seven collinear starts. The list's distances and energies, per Mn, are from rougher runs with fewer k-points, on the structure relaxed from parallel spins. With the two compared states relaxed and with the full k-points, this state lies 7.5 meV per Mn below parallel spins. The list leaves out further states, from +18.1 up."]}}